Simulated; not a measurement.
{"formula": "Ni9Al2Sb", "space_group": "P4/mmm", "property": "magnetic ground state among collinear orders", "method": {"name": "r²SCAN", "program": "dft", "known_error": "On metals of V to Ni other than oxides and halides in our tests, it told rightly whether a magnet has a net moment or is an antiferromagnet in 82 of 96, made strong magnets' net moments 14% too large on average, and gave moments to 13 of 22 that have no magnetic order. Its competing phases and elements may have used any of our builds. Put on one zero, their energies agreed within 0.13 meV per atom in nine of ten, but about one magnetic run in fifty ended in another state."}, "notes": ["The moments are spins alone, and a site's is that within a sphere whose radius is about 0.4 of its atom's shortest bond.", "A label such as Ni2 counts that element's sites, in the structure's order.", "The values with spin–orbit coupling rest on a further run, with no atom moved and the spins started along c. All the others leave it out.", "Plain r²SCAN's moments in the antiferromagnetic metals that we tested were about right where the measured ones are large, but 1 to 2 μB too high where those are about 2 μB or less. Plain r²SCAN also gives moments, small or large, to many metals that have no magnetic order."], "caution": "Some of these results are doubtful; see the notes after them.", "structure": {"cell": {"a": 3.589, "c": 10.705}, "sites": [["Ni", "1a", 0, 0, 0], ["Ni", "2e", 0, 0.5, 0.5], ["Ni", "2g", 0, 0, 0.3376], ["Ni", "4i", 0, 0.5, 0.1772], ["Al", "2h", 0.5, 0.5, 0.3404], ["Sb", "1c", 0.5, 0.5, 0]], "relaxed_in": "r²SCAN", "starting_structure": "a calculated one from the Alexandria database"}, "values": {"magnetic_order": "antiferromagnetic", "kind_of_order_is_decided_in_this_method": false, "net_moment_μB_per_formula_unit": 0.0, "site_moments_μB": {"Ni2": [0.34, -0.34], "Ni3": [0.35, -0.35], "Ni4": [0.22, -0.22]}, "with_spin_orbit": {"sizes_of_spin_moments_μB": {"Ni": {"from": 0.0, "to": 0.34}}}, "without_it_on_the_same_k_points": {"sizes_of_spin_moments_μB": {"Ni": {"from": 0.0, "to": 0.35}}}, "list_of_orders": [{"order": "the ground state's order (spins opposed in none of the Ni3–Ni3 pairs at 3.48 Å and all of the Ni4–Ni4 pairs at 3.79 Å)", "energy_meV_per_magnetic_atom": -2.1}, {"order": "parallel spins (0.3 μB on only half of the Ni)", "energy_meV_per_magnetic_atom": 0}, {"order": "spins opposed in all of the Ni3–Ni3 pairs at 3.48 Å and all of the Ni4–Ni4 pairs at 3.79 Å (0.3 μB on only 3/4 of the Ni)", "energy_meV_per_magnetic_atom": 8.0}]}, "ground_state": {"method": "r²SCAN", "program": "dft", "energy_above_hull_meV_per_atom": 7}, "notes_on_the_results": {"notes": ["By their coarse meshes of k-points, the list's energies can be several meV off.", "The magnetic order is undecided, since the lowest states are too close to rank with confidence. One of them has a net moment of 1.6 μB per formula unit, and the values are for another. Spins are parallel out to 3.59 Å, and opposed in all of the Ni4–Ni4 pairs at 3.79 Å and in none of the Ni2–Ni4 pairs at 4.29 Å. DFT often gives a metal weak moments that the real one lacks, so this one's may not be real.", "This is the lowest state found from 14 collinear starts. The list's distances and energies, per magnetic atom, are from rougher runs with fewer k-points, on the structure relaxed from parallel spins. With the full k-points, and relaxed only where that promised a gain, this state lies 2.1 meV per magnetic atom below parallel spins. Relaxing this order promised next to no gain, so its structure is the one to which the parallel start relaxed. The list leaves out further states, from +9.9 up. The atoms that count as magnetic here are 8/9 of the Ni."]}}